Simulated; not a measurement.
{"formula": "ScZrBi", "space_group": "P4/nmm", "property": "phonon-limited electrical resistivity", "method": {"name": "Harmonic phonons and their coupling to the electrons by linear response in r²SCAN, without spin–orbit coupling, and then the Boltzmann equation, whose result our own script scales to the converged plasma energy", "program": "dft", "known_error": "In our tests it gave 0.35 to 1.6 times the measured resistivities of 37 compounds, and typically 0.85 times."}, "notes": ["The mesh of phonons stands for a supercell 12 Å wide. The electrons' smearing of 0.4 eV, with which the phonons were calculated, can hide a weak charge-density wave. For the sums over the Fermi surface, the phonons and their coupling were interpolated onto a much denser mesh.", "The resistivity that is given without an axis is the inverse of the conductivity's mean over directions, the mean free path is a mean too, and the plasma energy a root mean square.", "Spin fluctuations are left out, and if they are strong here they would add to the resistivity. Spin–orbit coupling is left out, which may matter with Bi.", "In our tests on 20 superconductors, λ in r²SCAN was typically 1.5 times the value inferred from experiment."], "caution": "Some of these results are doubtful; see the notes after them.", "values": {"resistivity_300K_microohm_cm": 53, "resistivity_by_axis_300K_microohm_cm": {"a": 40, "c": 160}, "resistivity_rise_300K_percent_per_K": 0.36, "resistivity_77K_microohm_cm": 9.1, "resistivity_of_8nm_wire_along_best_of_three_axes_300K_microohm_cm": 53, "current_weighted_mean_free_path_300K_nm": 3.5, "drude_lifetime_300K_fs": 8.8, "electronic_thermal_conductivity_by_wiedemann_franz_300K_W_per_m_K": 14, "plasma_energy_eV": 3.3, "plasma_energy_by_axis_eV": {"a": 3.8, "c": 1.8}, "root_mean_square_fermi_speed_1e6_m_per_s": 0.34, "states_of_both_spins_at_fermi_level_per_eV_per_atom": 0.86, "electron_phonon_coupling_lambda": 0.46, "transport_electron_phonon_coupling": 0.48, "phonon_energy_below_which_half_of_the_transport_coupling_lies_meV": 18, "phonon_energy_below_which_half_of_the_resistivity_at_77K_lies_meV": 11}, "structure": {"origin_choice": 2, "cell": {"a": 4.286, "c": 7.978}, "sites": [["Sc", "2c", 0.25, 0.25, 0.3391], ["Zr", "2a", 0.75, 0.25, 0], ["Bi", "2c", 0.25, 0.25, 0.7157]], "relaxed_in": "r²SCAN", "starting_structure": "a calculated one from the Alexandria database"}, "ground_state": {"method": "r²SCAN", "program": "dft", "energy_above_hull_meV_per_atom": 4, "magnetic_order": "none"}, "notes_on_the_results": {"notes": ["In μΩ cm, the resistivity is 1207 times the transport coupling, λ_tr, over the square of the plasma energy in eV, times 0.97 for how fully 300 K excites the phonons, and times 0.99 for the rest: the current favours the states that scatter least, and the bands change within kT of the Fermi level. The rise with temperature and the value at 77 K are by Ziman's formula, which at 77 K lay 10 to 80% above the full Boltzmann equation in our tests.", "The wire is a square one along a, the best of three directions at right angles, whose walls scatter every electron diffusely. Wires in other directions may differ: in our two tests on cubic metals, they gave up to 7% more in NiAl, and about twice as much in ReO₃.", "The mean free path isn't scaled to the converged plasma energy, and its convergence with the mesh for the Fermi surface wasn't checked. With an eighth of the points on the mesh for the Fermi surface, the resistivity comes out 1% lower, and the wire's differs by 1%. The full mesh's density of states is within 3% of the converged one. The phonons' own mesh wasn't refined. At q = (0, 0, 0.5), q = (0.5, 0, 0.5) and q = (0.5, 0.5, 0.5) in the reciprocal axes of the cell that is given, where a distortion would double the primitive cell, the phonons are merely interpolated, so an instability there could be missed."]}, "run_times": {"this_property": ["r²SCAN single point, 2 runs (6 atoms): 7 s (64 k-points) and 17 s (576 k-points) on 4 vCPUs (Intel Xeon).", "r²SCAN relaxation (6 atoms, 294 k-points, 2 steps): 14 s on 4 vCPUs (Intel Xeon).", "r²SCAN DFPT electron–phonon coupling with its ground state, Boltzmann resistivity and Eliashberg equations (6 atoms, 216 k-points, 8-point q-mesh, 8,000-point fine k- and q-mesh): 58 min on 16 vCPUs (Intel Xeon).", "Together these used 15 vCPU-hours."]}}